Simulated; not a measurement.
{"formula": "SrYAuSe2S", "space_group": "Cmcm", "property": "Bader charges", "method": {"name": "r²SCAN, with Bader's analysis of the density", "program": "our DFT code", "known_error": "In our tests on over 100 crystals, our DFT code's and VASP's mean charges of an element differed by 0.01 e in the median, and by about 0.3 e at most, in perchlorates, where our DFT code's match a calculation with all the electrons."}, "notes": ["A Bader charge is not an oxidation state: in a salt it's usually smaller, and in an alloy it also counts how the atoms share the space.", "Our own script averages the atoms' charges, and gives any maximum of the density on a bond between two like atoms of a non-metal or metalloid to those atoms.", "The values leave out spin–orbit coupling.", "The remaining notes are on the crystal's structure and ground state.", "The gap in r²SCAN is typically 20 to 30% too narrow, by our tests."], "values": {"mean_charges_e": {"Sr": 1.55, "Y": 1.98, "Au": -0.19, "Se": -1.12, "S": -1.11}, "mean_basin_volumes_Å3": {"Sr": 19.2, "Y": 14.8, "Au": 23.1, "Se": 31.9, "S": 25.4}}, "structure": {"cell": {"a": 4.121, "b": 13.642, "c": 10.404}, "sites": [["Sr", "4c", 0, 0.2554, 0.25], ["Y", "4a", 0, 0, 0], ["Au", "4c", 0, 0.5279, 0.25], ["Se", "8f", 0, 0.3551, 0.5541], ["S", "4c", 0, 0.9169, 0.25]], "relaxed_in": "r²SCAN", "starting_structure": "a calculated one from the Open Quantum Materials Database"}, "ground_state": {"method": "r²SCAN", "program": "our DFT code", "energy_above_hull_meV_per_atom": 73, "magnetic_order": "none"}, "run_times": {"this_property": ["Our DFT code, r²SCAN single point with Bader charges (12 atoms, 144 k-points): 26 s on 4 vCPUs (AMD EPYC)."]}}